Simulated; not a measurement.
{"defect": "F in place of N", "passivant": "H", "place": "3.2 Å into the Al₀.₂₅Ga₀.₇₅N from interface 1, the metal face, (0001), of Al₀.₂₅Ga₀.₇₅N under Si₃N₄", "stack": "Si₃N₄ on the polar faces of Al₀.₂₅Ga₀.₇₅N", "series": ["H beside an impurity on one N site of Al₀.₂₅Ga₀.₇₅N (at N104) in a stack of Si₃N₄ on the polar faces of Al₀.₂₅Ga₀.₇₅N, by the impurity", "H beside F on the N site of Al₀.₂₅Ga₀.₇₅N in a stack of Si₃N₄ on the polar faces of Al₀.₂₅Ga₀.₇₅N, by its depth at interface 1, the metal face, (0001), of Al₀.₂₅Ga₀.₇₅N under Si₃N₄"], "model": "The clean cell has 292 atoms and is 11.5 × 11.5 Å in the plane. It repeats 12 Å of Al₀.₂₅Ga₀.₇₅N and 11 Å of amorphous Si₃N₄, with no vacuum. In the plane the Al₀.₂₅Ga₀.₇₅N has r²SCAN's lattice constant of GaN (a = 3.184 Å). About a quarter of each plane's cations are Al, at random, but its band edges are an ordered alloy's. The film is one small network of about 3.0 g/cm³, which stands in for the glass. 10% of its atoms are H, which its band edges and permittivity leave out. Interface 1 has ten Ga–N and three Al–N bonds to the film. Interface 2 has seven N–Si bonds to the film, with three threefold N atoms left unbonded to it. Both faces' bonding was chosen by counting electrons, to fill every bond and to offset the crystal's polarisation. In r²SCAN the highest filled level, which lies mostly on N in the film, is 0.5 eV over the channel's valence edge. The cell has one twofold N atom, five fourfold N atoms and one fivefold Si atom. The cell has the bonds of a model of Si₃N₄ on the polar faces of GaN. That is one of 48 networks that were annealed by switching bonds under a model of springs, with 21 H atoms on chosen sorts of site. The learned potential PET-MAD relaxed the lowest, and r²SCAN chose among eight for a low energy, a clean gap, a small field in the channel and a usual density. The cell was aged until 47 anneals and pushes with PET-MAD proposed nothing that r²SCAN put 0.01 eV lower. r²SCAN then relaxed its atoms and its period. A real interface has many local structures, and this is only one.", "method": "Plane-wave PAW DFT in our DFT code, with waves that fade out about a cutoff of 510 eV and end at 561, the one k-point (¼, ¼, ¼) and 0.01 eV of Gaussian smearing. The meta-GGA r²SCAN and the screened hybrid HSE06 each relaxed all the atoms, at a fixed lattice. The learned potential PET-MAD, which knows no charge, relaxed 52 starts of the bare defect and 82 with the passivant, and proposed their forms. Rough neutral single points, and then the relaxed states' orbitals, suggested which charges could be stable with the Fermi level between about 0.0 and 4.0 eV on HSE06's scale below. No charge past ±4 was tried, nor past ±2 in a cell that differs from the clean one only by an O atom or an added H. r²SCAN relaxed the likeliest forms, and any that were built by rule, with the charge +2, +1 or 0 when bare and +3, +2, +1 or 0 with the passivant. In each charge that the bare defect or the passivated one held, it also relaxed any new form among the lowest two that another learned potential found from those forms and 32 or more distortions. For the bare and the passivated defect that search had two rounds, whose starts and forms are counted together, repeats included. The second had more and other distortions, and handed up to twice as many forms to r²SCAN. HSE06 relaxed the lowest of them, and further starts. Each charge's lowest state was then solved again with a free spin and a search for lower electronic states. A charge counts only if it stays at the defect, and its periodic images are removed by this study's own solution of Komsa and Pasquarello's model for layered dielectrics. The single points are only of the charges that HSE06 holds. So small a cell can't show a shallow level. A layer's band edges are calculated apart, in the same functional on a k-mesh, and lined up by the potential at its inner atoms. They are the bulk material's, and lack a thin layer's confinement, though a monolayer's are those of the lone sheet. A crystal's have r²SCAN's shift from spin–orbit coupling, which nothing else has, and a glass's lie in the tails of its bands. No energy has vibrations or temperature.", "known_errors": "Against 10 measured activation energies of H₂'s reaction with dangling bonds and of the H's loss, with zero-point terms, HSE06 was 0.35 eV off on average (16% of their size). That missed our marks, but beat predicting no change between like cases. The others' mean misses were: HISS 0.36 eV (17%), r²SCAN 0.39 eV (18%). At the Si and Ge of a channel, its barriers counted from H₂ in the gas were on average 0.33 eV too low (21%), and its energies to free an H atom 0.48 eV too high (18%). Some of the measured barriers count from H₂ dissolved in the oxide, which could move that first error by 0.1 eV (6%) either way. Those are all in Si, SiGe, SiC or SiO₂, and no other material's, passivant's or step's energy was checked. r²SCAN's anharmonic X–H stretches were on average 2.6% from 12 measured ones, some of them on free surfaces. That failed our check, as it did no better between like cases than predicting no change. Against 10 measured levels of dangling bonds at Si and SiC under SiO₂, HSE06 was 0.58 eV off on average (28% of the gap). That failed our check, as it did no better between like cases than predicting no change. On Si its +1/0 levels were on average 0.31 eV too low (28%), and its 0/−1 levels 0.13 eV too high (12%). On SiC those of a C adatom over a second-layer C, which may not be the measured centre, were 2.01 eV too high (62%). On the hollow site, which was tried afterwards, its +1/0 level was 0.43 eV too low (13%), and its 0/−1 level 0.92 eV too high (28%). Against 46 measured levels of main-group defects in bulk crystals, placed in the middle of such stacks' channels, HSE06 gave a value for 43, and was 0.13 eV off on average (7% of the gap). That missed our marks, but beat predicting no change between like cases. Against 24 measured levels of transition metals placed likewise, HSE06 was 0.18 eV off on average (13% of the gap). That passed our check. Against 9 measured levels in insulators, which are less surely assigned, HSE06 gave a value for 7, and was 0.54 eV off on average (8% of the insulator's calculated gap), mostly too low. That missed our marks, but beat predicting no change between like cases. Against 36 measured valence offsets at insulators, HSE06 was 0.73 eV off on average (36% of their size), mostly too low. That missed our marks, but beat predicting no change between like cases. HSE06's isotropic hyperfine couplings were a median of 22% from 9 measured ones. That missed our marks, but beat predicting no change between like cases. This stack's HSE06 barrier for holes from Al₀.₂₅Ga₀.₇₅N into amorphous Si₃N₄, at its (0001) face, is 0.83 eV (19% of the latter layer's calculated gap) under one laboratory's measurement. This stack's HSE06 barrier for electrons from Al₀.₂₅Ga₀.₇₅N into amorphous Si₃N₄, at its (0001) face, is 0.70 eV (94%) over one laboratory's measurement. At the nitride's K centre (a dangling bond on Si with three N behind it), HSE06 had the neutral's spin on that Si, as measured, at 6 of 6 sites, and the measured negative U at 2 of 6 sites (with no value at 1). The mean of its two levels was 1.22 eV too low (27% of the gap). This is no independent check. A 4×4 k-mesh moved r²SCAN's formation energies of seven defects by up to 0.03 eV (about 1%) in a stack on Si that is 12 Å wide, and a Si vacancy's by 0.18 eV (about 5%) in one of 11 Å. The search for forms had one round unless the method says two, and it can miss a lower one, above all in a glass. After one round, a harder search put some charge over 0.1 eV lower in r²SCAN in 18 of 70 random defects, by 0.55 eV on average (19% of those formation energies) and up to 1.3. After two, a third round did so in 8 of 50 others, by 0.47 eV on average (23% of those formation energies) and up to 1.0. A state with fewer than two unpaired electrons had our DFT code's light search for lower electronic states, and its standard one lowered none of 180 such states. In 139 defects, VASP's r²SCAN levels on the same structures differed by 0.02 eV on average (0.8% of the first layer's HSE06 gap). In 73 cases drawn at random, a wider search from another seed found a passivated form over 0.1 eV lower in r²SCAN for 21, by up to 3.44 eV (74% of its binding energy). In 69 cases, VASP's r²SCAN binding energy on the same structures differed by 0.03 eV on average (0.5%).", "notes": ["The lone interstitial: In HSE06's charge +1 it brings the new bonds N5–Al50 and N65–H293. In HSE06's charge −1 it brings the new bonds Al50–H293, Al51–H293 and Al56–H293.", "In HSE06 the valence band of amorphous Si₃N₄ reaches into the gap of Al₀.₂₅Ga₀.₇₅N, to 0.78 eV, so a level or a Fermi level under that lies in that band.", "With the passivant: In charge +2 the atoms ended in different forms in HSE06 and r²SCAN, so part of their difference is one of structure.", "With the passivant: In charge +3 it lies 4.3 Å into the Al₀.₂₅Ga₀.₇₅N from interface 1, the metal face, (0001), of Al₀.₂₅Ga₀.₇₅N under Si₃N₄.", "With the passivant: In charge +2 it lies 4.3 Å into the Al₀.₂₅Ga₀.₇₅N from interface 1, the metal face, (0001), of Al₀.₂₅Ga₀.₇₅N under Si₃N₄."], "conventions": "Edges, levels and orbitals count from each functional's own valence edge of Al₀.₂₅Ga₀.₇₅N, where that layer comes nearest to the bare defect, though a lone interstitial inside that layer counts from the edge at its own place. A built-in field makes that edge vary with depth, which moves any energy that changes the charge. A binding energy is what it takes to remove the passivant, and a reaction energy is negative where passivation gives energy off. An energy at an edge or at mid-gap has the Fermi level there in Al₀.₂₅Ga₀.₇₅N, and each defect in its lowest held charge. Atoms keep their numbers in the clean stack, added ones follow those, and z runs across the layers. Each near atom is at its periodic image nearest the defect, so a bond may cross the cell's edge. An IAO charge is an atom's charge in our DFT code's intrinsic atomic orbitals.", "band_edges_eV": {"HSE06": {"Al₀.₂₅Ga₀.₇₅N": {"valence": 0.0, "conduction": 3.72}, "amorphous Si₃N₄": {"valence": 0.78, "conduction": 5.23}}, "HISS": {"Al₀.₂₅Ga₀.₇₅N": {"valence": 0.0, "conduction": 4.6}, "amorphous Si₃N₄": {"valence": 0.71, "conduction": 5.99}}, "TASK": {"Al₀.₂₅Ga₀.₇₅N": {"valence": 0.0, "conduction": 3.68}, "amorphous Si₃N₄": {"valence": 0.88, "conduction": 5.39}}, "r²SCAN": {"Al₀.₂₅Ga₀.₇₅N": {"valence": 0.0, "conduction": 2.9}, "amorphous Si₃N₄": {"valence": 0.84, "conduction": 4.39}}, "G₀W₀ from HSE06, in the bulk crystal, on HSE06's scale, with no like correction to the defect's levels": {"known_error": "G₀W₀'s edges aren't shown to be better than the hybrids'. It has no vertex terms or vibrations, its gap of Si is 1.41 eV, or 26% over the 1.12 measured at room temperature, and a start from r²SCAN made seven crystals' gaps 6 to 15% narrower.", "Al₀.₂₅Ga₀.₇₅N": {"valence": -0.83, "conduction": 3.66}}}, "binding_energy_eV": {"against a free H atom": {"with both in charge +2": {"HSE06": 0.22, "HISS": 0.19, "r²SCAN": 0.3}, "with both in charge +1": {"HSE06": 2.69, "HISS": 2.81, "r²SCAN": 2.76}, "at the valence edge": {"HSE06": 2.74, "HISS": 3.17, "r²SCAN": 2.18}, "at mid-gap": {"HSE06": 1.71, "HISS": 1.78, "r²SCAN": 1.98}, "at the conduction edge": {"HSE06": 1.43, "HISS": 1.17, "r²SCAN": 1.76}}, "against interstitial H, as found at one place 5.8 Å into the Al₀.₂₅Ga₀.₇₅N": {"at the valence edge, where HSE06 gives that the charge +1": {"HSE06": -1.29, "r²SCAN": -1.25}, "at mid-gap, where HSE06 gives that the charge +1": {"HSE06": -0.46, "r²SCAN": -0.01}, "at the conduction edge, where HSE06 gives that the charge −1": {"HSE06": 0.2, "r²SCAN": 0.7}}}, "reaction_energy_at_mid-gap_eV": {"exchanging atoms with H₂ molecules": {"HSE06": 0.56, "HISS": 0.49, "r²SCAN": 0.35}}, "effect on the gap of Al₀.₂₅Ga₀.₇₅N": {"bare, it has a deep level in the gap; with the passivant, it has a deep level in the gap": ["HSE06", "HISS", "TASK", "r²SCAN"]}, "lowest_held_charges_as_the_Fermi_level_rises_through_that_gap": {"bare": {"HSE06": ["+2", "0"], "HISS": ["+2", "0"], "TASK": ["+2", "0"], "r²SCAN": ["+2", "0"]}, "passivated": {"HSE06": ["+3", "+1"], "HISS": ["+3", "+1"], "TASK": ["+3", "+1"], "r²SCAN": ["+3", "+1"]}}, "charge_transition_levels_eV": {"bare": {"+2/+1, which are never the lowest together in HSE06": {"HSE06": 2.85, "HISS": 3.33, "TASK": 2.61, "r²SCAN": 2.23}, "+2/0": {"HSE06": 2.65, "HISS": 3.15, "TASK": 2.37, "r²SCAN": 2.06}, "+1/0, which are never the lowest together in HSE06": {"HSE06": 2.46, "HISS": 2.97, "TASK": 2.14, "r²SCAN": 1.9}}, "passivated": {"+3/+2, which are never the lowest together in HSE06": {"HSE06": 2.52, "HISS": 2.98, "TASK": 2.24, "r²SCAN": 1.88}, "+3/+1": {"HSE06": 1.44, "HISS": 1.85, "TASK": 0.97, "r²SCAN": 0.83}, "+2/+1, which are never the lowest together in HSE06": {"HSE06": 0.37, "HISS": 0.71, "TASK": -0.3, "r²SCAN": -0.23}}}, "agreement_of_the_functionals": {"spread_of_the_binding_energy_at_mid-gap": "0.27 eV, or 16% of HSE06's binding energy", "all_give_the_reaction_with_the_elements_one_sign": true}, "bare_at_mid-gap_in_HSE06": [{"charge": "+2", "net_spin_moment_mu_B": 0, "atoms": [{"atom": "F293", "bonds_angstrom": {"Ga89": 2.156, "Ga108": 2.162, "Ga118": 2.17}, "bond_angles_degrees": [107.8, 108.4, 114.3], "iao_charge": -0.44}], "new_bonds_angstrom": {"Ga89–F293": 2.16, "Ga108–F293": 2.16, "Ga118–F293": 2.17}, "largest_move_of_a_host_atom_angstrom": {"within 5 Å": 0.39, "beyond": 0.06}, "included_correction_for_periodic_images_eV": 0.44}], "passivated_in_HSE06": [{"charge": "+3", "net_spin_moment_mu_B": 0, "atoms": [{"atom": "F293", "bonds_angstrom": {"Ga89": 2.121, "Ga108": 2.162, "Ga118": 2.194}, "bond_angles_degrees": [108.6, 108.8, 113.3], "iao_charge": -0.45}, {"atom": "H294", "bonds_angstrom": {"N97": 1.01}, "iao_charge": 0.26}, {"atom": "Ga82", "bonds_angstrom": {"N61": 1.87, "N66": 1.895, "N75": 1.913, "N37": 2.257}, "bond_angles_degrees": [91.5, 92.6, 95.0, 118.0, 118.9, 122.2], "iao_charge": 0.85, "iao_charge_in_the_clean_stack": 0.85}, {"atom": "N97", "bonds_angstrom": {"H294": 1.01, "Ga120": 1.894, "Al106": 1.934, "Ga111": 1.977}, "bond_angles_degrees": [101.3, 102.3, 108.2, 108.6, 114.7, 120.5], "iao_charge": -0.83, "iao_charge_in_the_clean_stack": -0.9}], "new_bonds_angstrom": {"N37–Ga82": 2.26, "Ga89–F293": 2.12, "N97–H294": 1.01, "Ga108–F293": 2.16, "Ga118–F293": 2.19}, "broken_bonds_angstrom": {"Ga82–N97": 3.06}, "largest_move_of_a_host_atom_angstrom": {"within 5 Å": 0.83, "beyond": 0.18}, "included_correction_for_periodic_images_eV": 0.9}, {"charge": "+2", "net_spin_moment_mu_B": 1, "atoms": [{"atom": "F293", "bonds_angstrom": {"Ga89": 1.994, "Ga118": 2.066, "Ga108": 2.081}, "bond_angles_degrees": [117.2, 119.2, 119.5], "iao_charge": -0.42}, {"atom": "H294", "bonds_angstrom": {"N97": 1.009}, "iao_charge": 0.25}, {"atom": "Ga120", "bonds_angstrom": {"N135": 1.959, "N105": 1.961, "N97": 1.972}, "bond_angles_degrees": [108.1, 108.1, 119.2], "iao_charge": 0.62, "iao_charge_in_the_clean_stack": 0.85}, {"atom": "Ga82", "bonds_angstrom": {"N61": 1.874, "N66": 1.89, "N75": 1.908, "N37": 2.333}, "bond_angles_degrees": [89.9, 91.1, 93.0, 118.3, 119.7, 121.8], "iao_charge": 0.86, "iao_charge_in_the_clean_stack": 0.85}, {"atom": "N97", "bonds_angstrom": {"H294": 1.009, "Al106": 1.892, "Ga111": 1.956, "Ga120": 1.972}, "bond_angles_degrees": [97.6, 106.8, 109.9, 110.4, 113.6, 116.6], "iao_charge": -0.83, "iao_charge_in_the_clean_stack": -0.9}], "new_bonds_angstrom": {"N37–Ga82": 2.33, "Ga89–F293": 1.99, "N97–H294": 1.01, "Ga108–F293": 2.08, "Ga118–F293": 2.07}, "broken_bonds_angstrom": {"Ga82–N97": 3.02}, "largest_move_of_a_host_atom_angstrom": {"within 5 Å": 0.77, "beyond": 0.15}, "hirshfeld_spins": {"Ga120": 0.37, "N135": 0.08, "F293": 0.07, "N105": 0.07}, "hyperfine_couplings_MHz": [{"atom": "Ga120", "isotope": "Ga-69", "isotropic": 2216.9, "principal_values": [2122.0, 2123.4, 2405.2]}, {"atom": "F293", "isotope": "F-19", "isotropic": 994.5, "principal_values": [927.0, 930.3, 1126.1]}, {"atom": "Ga149", "isotope": "Ga-69", "isotropic": -52.4, "principal_values": [-55.0, -54.9, -47.4]}, {"atom": "N135", "isotope": "N-14", "isotropic": 39.7, "principal_values": [35.6, 36.0, 47.6]}], "localised_orbitals": [{"eV": 1.64, "spin": "up", "filling": 1.0, "share_on_the_near_atoms": 0.68, "largest_shares": {"Ga120": 0.35, "F293": 0.1, "N135": 0.09, "N105": 0.08}}, {"eV": 3.23, "spin": "down", "filling": 0.0, "share_on_the_near_atoms": 0.57, "largest_shares": {"Ga120": 0.22, "F293": 0.09, "N135": 0.05, "N105": 0.05}}], "included_correction_for_periodic_images_eV": 0.4}, {"charge": "+1", "net_spin_moment_mu_B": 0, "atoms": [{"atom": "F293", "bonds_angstrom": {"Ga89": 1.961, "Ga118": 1.967}, "bond_angles_degrees": [128.5], "iao_charge": -0.44}, {"atom": "H294", "bonds_angstrom": {"Ga120": 1.58, "Ga108": 1.939}, "bond_angles_degrees": [164.0], "iao_charge": -0.17}], "new_bonds_angstrom": {"Ga89–F293": 1.96, "Ga108–H294": 1.94, "Ga118–F293": 1.97, "Ga120–H294": 1.58}, "largest_move_of_a_host_atom_angstrom": {"within 5 Å": 0.34, "beyond": 0.04}, "included_correction_for_periodic_images_eV": 0.11, "near_atoms_angstrom": {"H294": [0.55, 0.54, 0.61], "F293": [-0.55, -0.54, -0.61], "Ga108": [1.26, -1.26, 0.44], "Ga120": [0.4, 2.11, 0.72], "Ga118": [-2.25, -0.55, 0.39], "Ga89": [-0.23, 0.02, -2.46], "N123": [1.17, -1.16, 2.32], "Ga149": [-0.17, 0.16, 2.94], "N133": [-1.92, -0.39, 2.23], "N96": [2.91, -0.67, -0.29], "N103": [0.7, -2.99, -0.23], "N63": [1.16, -1.25, -2.76], "N97": [2.1, 2.49, -0.14], "N105": [-1.04, 3.1, -0.13], "N135": [0.29, 2.06, 2.7], "N101": [-2.54, -2.31, -0.24], "N73": [-2.03, -0.45, -2.82], "Ga111": [3.33, 1.11, 0.47], "Ga86": [-2.45, -2.26, -2.19]}}], "hydrogen's_vibrations_in_r²SCAN": {"charge": "+1", "harmonic_modes_of_its_H_with_all_other_atoms_held_per_cm": [697, 905, 1948], "their_zero_point_energy_eV": {"H": 0.22, "D": 0.156}}, "higher_forms_with_the_passivant": {"charge +3": {"r²SCAN": [{"eV_higher": 0.21, "net_spin_moment_mu_B": 0, "new_bonds_angstrom": {"Ga89–F293": 2.16, "Ga108–F293": 2.16, "Ga118–F293": 2.11, "N133–H294": 1.02, "Ga146–H294": 1.94}, "broken_bonds_angstrom": {"N133–Ga146": 2.68}}, {"eV_higher": 0.32, "net_spin_moment_mu_B": 0, "new_bonds_angstrom": {"Ga89–F293": 2.12, "N105–H294": 1.02, "Ga108–F293": 2.18, "Ga118–F293": 2.15}, "broken_bonds_angstrom": {"Ga90–N105": 2.8}}, {"eV_higher": 0.43, "net_spin_moment_mu_B": 0, "new_bonds_angstrom": {"Ga89–F293": 2.2, "Ga108–F293": 2.11, "Ga118–F293": 2.16, "N123–H294": 1.04}}, {"eV_higher": 0.65, "net_spin_moment_mu_B": 0, "new_bonds_angstrom": {"N73–H294": 1.02, "Ga86–H294": 1.87, "Ga89–F293": 2.13, "Ga108–F293": 2.19, "Ga118–F293": 2.17}, "broken_bonds_angstrom": {"N73–Ga86": 2.57}}]}, "charge +2": {"HSE06": [{"eV_higher": 0.03, "net_spin_moment_mu_B": 1, "new_bonds_angstrom": {"Ga89–F293": 2.04, "N105–H294": 1.03, "Ga108–F293": 2.11, "Ga118–F293": 2.04, "Ga120–H294": 1.91}, "broken_bonds_angstrom": {"N105–Ga120": 2.73}}], "r²SCAN": [{"eV_higher": 0.26, "net_spin_moment_mu_B": 1, "new_bonds_angstrom": {"Ga89–F293": 2.0, "Ga90–H294": 1.93, "N105–H294": 1.02, "Ga108–F293": 2.12, "Ga118–F293": 2.03}, "broken_bonds_angstrom": {"Ga90–N105": 2.7}}]}, "charge +1": {"HSE06": [{"eV_higher": 0.06, "net_spin_moment_mu_B": 0, "new_bonds_angstrom": {"Ga89–H294": 1.7, "Ga108–F293": 1.96, "Ga118–H294": 1.67, "Ga120–F293": 1.89}}], "r²SCAN": [{"eV_higher": 0.06, "net_spin_moment_mu_B": 0, "new_bonds_angstrom": {"Ga89–H294": 1.69, "Ga108–F293": 1.95, "Ga118–H294": 1.66, "Ga120–F293": 1.89}}, {"eV_higher": 0.22, "net_spin_moment_mu_B": 0, "new_bonds_angstrom": {"Ga89–H294": 1.69, "Ga108–H294": 1.67, "Ga118–F293": 1.96, "Ga120–F293": 1.89}}, {"eV_higher": 0.37, "net_spin_moment_mu_B": 0, "new_bonds_angstrom": {"Ga89–F293": 2.02, "Ga108–H294": 1.79, "Ga118–H294": 1.64, "Ga120–F293": 1.94}}, {"eV_higher": 1.04, "net_spin_moment_mu_B": 0, "new_bonds_angstrom": {"Ga89–Ga120": 2.6, "Ga120–F293": 1.81, "N135–H294": 1.02, "Ga149–F293": 1.99}, "broken_bonds_angstrom": {"Ga120–N135": 3.81}}, {"eV_higher": 1.48, "net_spin_moment_mu_B": 0, "new_bonds_angstrom": {"Ga89–F293": 1.95, "N105–H294": 1.03, "Ga108–Ga120": 2.72, "Ga108–F293": 2.19, "Ga118–F293": 1.95, "Ga120–H294": 1.93}, "broken_bonds_angstrom": {"N105–Ga120": 2.91}}, {"eV_higher": 1.75, "net_spin_moment_mu_B": 0, "new_bonds_angstrom": {"Ga89–Ga118": 2.66, "Ga108–F293": 1.99, "Ga120–F293": 1.89, "N123–H294": 1.01}, "broken_bonds_angstrom": {"N123–Ga149": 2.93}}, {"eV_higher": 1.83, "net_spin_moment_mu_B": 0, "new_bonds_angstrom": {"Ga89–Ga118": 2.62, "N97–H294": 1.01, "Ga108–F293": 1.95, "Ga120–F293": 1.86}, "broken_bonds_angstrom": {"Ga82–N97": 2.98}}, {"eV_higher": 2.14, "net_spin_moment_mu_B": 0, "new_bonds_angstrom": {"Ga89–Ga118": 2.61, "N96–H294": 1.03, "Ga108–F293": 1.9, "Ga110–H294": 1.92, "Ga120–F293": 1.92}}]}}, "charges_tried_and_not_held_with_the_passivant": {"HSE06": {"0": "an electron lay in the stack's own empty states, wholly or in part"}}, "run_times": ["r²SCAN relaxation in our DFT code, 25 runs (292 to 293 atoms): 58 to 549 s each on 16 vCPUs (AMD EPYC, Intel Xeon).", "search of the defect's forms with the learned potential PET-MAD, 7 runs (292 to 293 atoms): 239 to 715 s each on 16 vCPUs (AMD EPYC, Intel Xeon).", "r²SCAN single point with a search for lower states in our DFT code, 4 runs (292 to 293 atoms): 136 to 545 s each on 16 vCPUs (AMD EPYC, Intel Xeon).", "r²SCAN rough single points on the proposed forms in our DFT code, 19 runs (292 to 293 atoms): 68 to 198 s each on 16 vCPUs (AMD EPYC, AMD EPYC 9755, Intel Xeon, Intel Xeon 6975P-C, Intel Xeon Platinum 8488C).", "r²SCAN relaxation in our DFT code, 54 runs (292 to 293 atoms): 12 to 33 s each on one H100.", "relaxations with a learned potential, and not DFT, 23 runs (292 to 293 atoms): 6 to 28 s each on one shared H100.", "r²SCAN single point with a search for lower states in our DFT code, 6 runs (292 to 293 atoms): 12 to 22 s each on one H100.", "HSE06 relaxation in our DFT code (292 atoms): 342 s on 16 vCPUs (AMD EPYC).", "HSE06 single point with a search for lower states in our DFT code, 4 runs (292 to 293 atoms): 33 to 58 s each on one H200.", "HSE06 relaxation in our DFT code, 10 runs (292 to 293 atoms): 17 to 41 s each on one H100.", "HSE06 single point with a search for lower states in our DFT code, 6 runs (292 to 293 atoms): 36 to 75 s each on one H100.", "HISS single point with a search for lower states in our DFT code, 6 runs (292 to 293 atoms): 51 to 101 s each on one H100.", "HISS single point with a search for lower states in our DFT code (292 atoms): 59 s on one H200.", "TASK single point with a search for lower states in our DFT code, 6 runs (292 to 293 atoms): 13 to 20 s each on one H100.", "TASK single point with a search for lower states in our DFT code (292 atoms): 134 s on 16 vCPUs (AMD EPYC).", "r²SCAN displacements of hydrogen in our DFT code (293 atoms): 344 s on 16 vCPUs (AMD EPYC 9755).", "HSE06 relaxation in our DFT code, 5 runs (293 atoms): 14 to 27 s each on one H200."]}